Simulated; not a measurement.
{"reaction": "Sc(OtBu)3 → Sc(OH)(OtBu)2 + Me2C=CH2", "what": "Loss of an alkene from OtBu in tris(tert-butoxo)scandium, in the gas", "ligands": {"OtBu": "tert-butoxo", "OH": "hydroxo"}, "about": "Each species is calculated as one uncharged molecule in vacuum, in its lowest form found, whatever its form in a real solid, liquid or vapour. Molecules are chosen to fill series, and some have never been made.", "series": ["Loss of an alkene from OtBu in M(OtBu)3, in the gas", "Loss of an alkene from X in ScX3, in the gas"], "method": {"program": "The DFT code, in Gaussian basis sets, with all electrons and scalar relativity (X2C).", "structures": "Shapes, conformers and spins were searched with the learned potential OrbMol-v2. The lowest few of each spin were then relaxed in PBE0-D3(BJ), which also gave the harmonic vibrations. That used x2c-TZVPPall on C and H, and the energies' basis on other atoms.", "energies": "Single points on those structures, each with a search for lower electronic states, in x2c-TZVPPall (quadruple zeta from K on) with added diffuse functions, and with no counterpoise correction. Open shells are unrestricted, and so is a singlet where that lowers it. Each species has the spin that is lowest in ωB97M-V, which is the main method. ωB97M(2) is a double hybrid.", "CCSD(T)": "On restricted Hartree–Fock orbitals, in x2c-TZVPPall, plus MP2's change on going to x2c-QZVPPall with added diffuse functions. Hf to Hg instead have cc-pwCVTZ-PP and cc-pwCVQZ-PP, with core potentials. The valence is correlated, with any shells just under it, and the rest is frozen. It isn't extrapolated to a complete basis.", "thermal_terms": "An ideal gas at 1 bar, of rigid rotors with PBE0-D3(BJ)'s unscaled harmonic vibrations. The entropy of modes under about 100 cm⁻¹ is damped by Grimme's formula. Only one conformer counts, so entropies and free energies of floppy molecules are rough. All the methods share these terms, and the spin–orbit shift.", "charges_and_bond_orders": "Intrinsic charges and spin populations come from the DFT code's own form of intrinsic atomic orbitals, and bond orders are Wiberg–Mayer indices in similar orbitals.", "spin_orbit_coupling": "Only degenerate radicals' first-order lowering is counted, from their PBE0 orbitals, or for a free atom from the DFT code's built-in PBE atom."}, "check_against_measurements": "This kind of step is unchecked, as the check had no such case. On 16 measured enthalpies of reductive elimination (of H2, CH4, SiH4 or a halogen, mostly from groups 13 and 14), ωB97M-V is off by a mean of 11 kJ/mol (3.7%), and passes the marks that were set beforehand.", "check_of_the_search": "Of 139 random reactions that were searched again, with 2.5 times the effort and other random starts, 0 of 263 species and 2 of 32 saddles came out over 4 kJ/mol lower. The largest fall in a barrier was 41 kJ/mol (13%). The reaction enthalpies moved by a mean of 0.1 kJ/mol (0.04%). That leaves out 1 whose repeat hadn't ended.", "products_less_reactants": {"enthalpy_at_298_K_kJ_per_mol": {"ωB97M-V": 67.3, "PBE0-D3(BJ)": 74.1, "r²SCAN-D4": 71.5, "ωB97M(2)": 72.0, "CCSD(T)": 69.9}, "agreement": "The 5 values agree on its sign. They span 7 kJ/mol, or 10% of ωB97M-V's.", "its_parts_kJ_per_mol": {"ωB97M-V electronic energy": 77.8, "spin–orbit shift": 0.0, "PBE0-D3(BJ) zero-point energy": -13.0, "heating to 298 K": 2.5}, "PBE0-D3(BJ)_entropy_at_298_K_J_per_mol_K": 174, "ωB97M-V_Gibbs_energy_at_1_bar_kJ_per_mol": {"298 K": 15, "500 K": -23, "700 K": -61}, "D3(BJ)_dispersion's_part_of_PBE0's_value_kJ_per_mol": 11.9}, "barrier": {"path": "One step, in the reactant's spin, in which a hydrogen moves from the alkyl group's second carbon to the ligand's donor atom, whose bond to that group breaks. No other mechanism was searched, and one may be faster.", "search": "It's the lowest found in 48 tries with the learned potential OrbMol-v2, refined in PBE0-D3(BJ). Only the potential's own saddle, which lies close by, was followed downhill to both sides.", "check_against_measurements": "This kind of step is unchecked, as the check had no such case. A check on 9 measured activation energies (of β-hydride elimination from alkyls of B, Al and Ga, and of the decay of SiH4, Si2H6 and GeH4) missed its marks, as only 5 gave a saddle in PBE0. With ωB97M-V added for such saddles, 9 of the same cases give one, and ωB97M-V is off by a mean of 10 kJ/mol (6.3%), and most on Si2H6, whose saddle lies under its products. Its changes between like molecules are 83% off, and too few are clear for a verdict.", "from_the_separate_reactants_to_the_saddle_without_tunnelling": {"enthalpy_at_298_K_kJ_per_mol": {"ωB97M-V": 267.5, "PBE0-D3(BJ)": 259.6, "r²SCAN-D4": 242.5, "ωB97M(2)": 269.1, "CCSD(T)": 275.9}, "agreement": "The 5 values agree on its sign. They span 33 kJ/mol, or 13% of ωB97M-V's.", "its_parts_kJ_per_mol": {"ωB97M-V electronic energy": 286.9, "spin–orbit shift": 0.0, "PBE0-D3(BJ) zero-point energy": -19.7, "heating to 298 K": 0.2}, "PBE0-D3(BJ)_entropy_at_298_K_J_per_mol_K": -15, "ωB97M-V_Gibbs_energy_at_1_bar_kJ_per_mol": {"298 K": 272, "500 K": 275, "700 K": 278}, "D3(BJ)_dispersion's_part_of_PBE0's_value_kJ_per_mol": -5.6}, "saddle_in_PBE0-D3(BJ)": {"imaginary_wavenumber_cm⁻¹": 1874, "breaking": [{"bond": "C–H", "length_Å": 1.318, "order": 0.45}, {"bond": "O–C", "length_Å": 2.02, "order": 0.36}], "forming": [{"bond": "O–H", "length_Å": 1.326, "order": 0.32}], "moving_hydrogen's_intrinsic_charge_e": 0.33, "centre's_intrinsic_charge_e": 1.39, "atoms_Å": "Sc 0.000 0.000 0.000; C -0.963 3.866 -1.614; C 0.290 3.293 -1.280; C 0.948 3.640 0.009; C 1.162 2.736 -2.351; O -0.655 1.599 -0.718; H -1.205 3.970 -2.666; H -1.362 4.626 -0.951; H -1.292 2.664 -1.185; H 1.521 4.561 -0.147; H 0.209 3.832 0.786; H 1.635 2.859 0.335; H 1.748 3.564 -2.766; H 1.852 1.989 -1.962; H 0.567 2.310 -3.157; C -1.173 -3.559 1.541; C -1.972 -2.495 0.797; C -3.090 -1.959 1.685; C -2.557 -3.078 -0.485; O -1.120 -1.442 0.462; H -0.740 -3.135 2.449; H -0.359 -3.924 0.911; H -1.801 -4.408 1.821; H -3.645 -1.180 1.159; H -3.787 -2.751 1.968; H -2.671 -1.528 2.596; H -3.109 -2.309 -1.028; H -3.236 -3.907 -0.272; H -1.755 -3.447 -1.129; C 3.509 0.121 1.946; C 3.202 -0.327 0.521; C 4.128 0.386 -0.460; C 3.373 -1.837 0.400; O 1.882 0.012 0.219; H 3.360 1.199 2.040; H 4.539 -0.110 2.225; H 2.841 -0.381 2.649; H 3.999 1.467 -0.380; H 5.176 0.149 -0.265; H 3.892 0.086 -1.483; H 3.143 -2.160 -0.618; H 2.690 -2.347 1.082; H 4.393 -2.146 0.636"}}, "rates": {"method": "Transition-state theory for this one path, with no tunnelling or recrossing. It's capped where the step or its reverse would outrun the collisions of hard spheres 5 Å across. It's the forward rate alone, in the high-pressure limit, so a small molecule at a reactor's pressure can be far slower, and a surface far faster. The rates aren't checked against measurements, and an error of 10 kJ/mol changes one 8-fold at 300 °C. The methods share their entropies, whose error can be tenfold too, and isn't in the spread.", "200 °C": {"log10_of_the_rate_per_s": {"ωB97M-V": -17.3, "PBE0-D3(BJ)": -16.4, "r²SCAN-D4": -14.5, "ωB97M(2)": -17.5, "CCSD(T)": -18.2}, "spread_across_methods_in_powers_of_ten": 3.7, "in_ωB97M-V": {"set_by": "the saddle", "ΔH_kJ_per_mol": 268, "log10_of_the_prefactor_of_exp(−ΔH/RT)_per_s": 12.3}}, "300 °C": {"log10_of_the_rate_per_s": {"ωB97M-V": -12.1, "PBE0-D3(BJ)": -11.4, "r²SCAN-D4": -9.8, "ωB97M(2)": -12.2, "CCSD(T)": -12.8}, "spread_across_methods_in_powers_of_ten": 3.0, "in_ωB97M-V": {"set_by": "the saddle", "ΔH_kJ_per_mol": 268, "log10_of_the_prefactor_of_exp(−ΔH/RT)_per_s": 12.4}}, "400 °C": {"log10_of_the_rate_per_s": {"ωB97M-V": -8.4, "PBE0-D3(BJ)": -7.8, "r²SCAN-D4": -6.4, "ωB97M(2)": -8.5, "CCSD(T)": -9.0}, "spread_across_methods_in_powers_of_ten": 2.6, "in_ωB97M-V": {"set_by": "the saddle", "ΔH_kJ_per_mol": 268, "log10_of_the_prefactor_of_exp(−ΔH/RT)_per_s": 12.4}}}, "species": [{"species": "Sc(OtBu)3", "name": "tris(tert-butoxo)scandium", "formula": "C12H27O3Sc", "spin": "singlet", "starts_relaxed": {"by the learned potential": 48, "by DFT, until clearly higher": 2}, "in_PBE0-D3(BJ)": {"bonds_to_the_centre": [{"ligand": "OtBu", "count": 3, "distances_Å": {"Sc–O": 1.871}, "bond_order": 0.89, "relaxed_force_constant_N_per_m": 344, "ligand's_intrinsic_charge_e": -0.47}], "angles_degrees": {"O–Sc–O": [120]}, "centre's_charge_e": {"intrinsic": 1.41, "Bader": 2.1}, "dipole_moment_D": 0.03, "highest_filled_level_eV": -7.12, "orbital_gap_eV": 5.81, "zero_point_energy_kJ_per_mol": 986.4, "entropy_at_298_K_J_per_mol_K": 688, "strongest_harmonic_infrared_bands_[cm⁻¹,km/mol]": [[573, 238], [1071, 1060], [1233, 905], [3127, 270], [3131, 245]], "atoms_Å": "Sc 0.000 0.000 0.000; C -1.790 2.879 -2.167; C -0.677 2.991 -1.131; C -1.130 3.863 0.034; C 0.581 3.571 -1.766; O -0.389 1.713 -0.644; H -1.471 2.240 -2.993; H -2.055 3.858 -2.572; H -2.680 2.438 -1.714; H -1.371 4.875 -0.298; H -2.018 3.432 0.502; H -0.340 3.926 0.785; H 0.403 4.574 -2.158; H 1.383 3.625 -1.027; H 0.916 2.934 -2.587; C -1.846 -3.275 1.447; C -2.423 -2.078 0.701; C -3.450 -1.358 1.569; C -3.066 -2.530 -0.606; O -1.387 -1.189 0.403; H -1.370 -2.947 2.373; H -1.092 -3.772 0.833; H -2.623 -4.001 1.697; H -3.841 -0.487 1.041; H -4.285 -2.014 1.823; H -2.984 -1.019 2.496; H -3.455 -1.667 -1.149; H -3.888 -3.225 -0.424; H -2.326 -3.029 -1.234; C 3.619 -0.378 1.717; C 3.109 -0.927 0.390; C 3.932 -0.363 -0.763; C 3.172 -2.450 0.391; O 1.779 -0.530 0.227; H 3.552 0.712 1.723; H 4.660 -0.661 1.890; H 3.016 -0.766 2.540; H 3.860 0.726 -0.777; H 4.984 -0.641 -0.673; H 3.556 -0.744 -1.714; H 2.789 -2.842 -0.554; H 2.558 -2.849 1.201; H 4.196 -2.806 0.523"}}, {"species": "Sc(OH)(OtBu)2", "name": "bis(tert-butoxo)(hydroxo)scandium", "formula": "C8H19O3Sc", "spin": "singlet", "starts_relaxed": {"by the learned potential": 40, "by DFT, until clearly higher": 2}, "in_PBE0-D3(BJ)": {"bonds_to_the_centre": [{"ligand": "OH", "count": 1, "distances_Å": {"Sc–O": 1.879}, "bond_order": 0.89, "relaxed_force_constant_N_per_m": 343, "ligand's_intrinsic_charge_e": -0.51}, {"ligand": "OtBu", "count": 2, "distances_Å": {"Sc–O": 1.866}, "bond_order": 0.91, "relaxed_force_constant_N_per_m": 341, "ligand's_intrinsic_charge_e": -0.46}], "angles_degrees": {"O–Sc–O": [118, 121]}, "centre's_charge_e": {"intrinsic": 1.43, "Bader": 2.11}, "dipole_moment_D": 0.18, "highest_filled_level_eV": -7.31, "orbital_gap_eV": 5.99, "zero_point_energy_kJ_per_mol": 690.2, "entropy_at_298_K_J_per_mol_K": 573, "strongest_harmonic_infrared_bands_[cm⁻¹,km/mol]": [[704, 302], [1069, 493], [1231, 390], [1262, 223], [3128, 210]], "atoms_Å": "Sc 0.000 0.000 0.000; O -0.987 0.110 -1.595; H -1.493 0.165 -2.398; C 3.538 -0.735 1.573; C 3.230 -0.423 0.114; C 3.658 -1.582 -0.778; C 3.938 0.858 -0.313; O 1.851 -0.236 -0.026; H 4.609 -0.885 1.730; H 3.014 -1.642 1.882; H 3.206 0.085 2.212; H 3.410 -1.365 -1.819; H 3.138 -2.495 -0.483; H 4.733 -1.760 -0.707; H 3.693 1.095 -1.350; H 5.022 0.758 -0.226; H 3.618 1.691 0.317; C -0.135 -0.053 3.935; C -1.308 0.148 2.982; C -2.337 -0.961 3.167; C -1.953 1.509 3.219; O -0.835 0.103 1.667; H 0.610 0.731 3.785; H -0.460 -0.027 4.977; H 0.342 -1.017 3.745; H -3.161 -0.829 2.464; H -2.742 -0.960 4.181; H -1.877 -1.934 2.981; H -2.775 1.661 2.516; H -2.345 1.589 4.234; H -1.220 2.304 3.069"}}, {"species": "Me2C=CH2", "name": "isobutene", "formula": "C4H8", "smiles": "C=C(C)C", "spin": "singlet"}], "run_times": ["search over shapes, conformers and spins, with the learned potential OrbMol-v2, 3 runs (12 to 43 atoms): 18 to 465 s each on 4 vCPUs (AMD EPYC, Intel Xeon).", "PBE0-D3(BJ) relaxations and vibrations, in the DFT code, 2 runs (31 to 43 atoms): 414 to 772 s each on 16 vCPUs (AMD EPYC).", "single points in four functionals, with PBE0's charges and bond orders, in the DFT code, 3 runs (31 to 43 atoms): 183 to 386 s each on 16 vCPUs (AMD EPYC).", "PBE0-D3(BJ) relaxations and vibrations, in the DFT code (12 atoms): 16 s on 4 vCPUs (AMD EPYC).", "single points in four functionals, with PBE0's charges and bond orders, in the DFT code (12 atoms): 53 s on 4 vCPUs (AMD EPYC).", "CCSD(T) in a triple-zeta basis, and MP2 in a quadruple-zeta one, in the DFT code, 3 runs (31 to 43 atoms): 47 to 180 s each on one H200.", "CCSD(T) in a triple-zeta basis, and MP2 in a quadruple-zeta one, in the DFT code (12 atoms): 16 s on 8 vCPUs (AMD EPYC).", "search for the saddle point, with the learned potential OrbMol-v2 (43 atoms): 2,288 s on 4 vCPUs (AMD EPYC).", "PBE0-D3(BJ) saddle search and vibrations, in the DFT code (43 atoms): 670 s on 16 vCPUs (AMD EPYC)."]}